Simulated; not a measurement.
{"title": "SiH₃(g) + H* → SiH₄(g), at a surface Si atom on H-covered Si(001)-2×1", "sort": "abstraction by a radical", "process": "epitaxy on Si from the vapour, or its doping, pretreatment or contamination", "equation": "SiH₃(g) + H* → SiH₄(g)", "surface": "H-covered Si(001)-2×1: rows of dimers, eight to a cell. Each dangling bond bears H. The site is a surface Si atom. In the equation, * marks a group on the surface.", "molecules": ["the silyl radical"], "series": [{"series": "abstraction by a radical, as the reaction changes (crystal: Si; face: (001)-2×1; cover of the other sites: H; at a surface Si atom)", "what_changes": "the reaction", "here": "SiH₃(g) + H* → SiH₄(g)"}, {"series": "abstraction by a radical, as the crystal changes (reaction: SiH₃(g) + H* → SiH₄(g); face: (001)-2×1; cover of the other sites: H)", "what_changes": "the crystal", "here": "Si, at a surface Si atom"}, {"series": "abstraction by a radical, as the face changes (reaction: SiH₃(g) + H* → SiH₄(g); crystal: Si; cover of the other sites: H)", "what_changes": "the face", "here": "(001)-2×1, at a surface Si atom"}, {"series": "abstraction by a radical, as the site's atoms change (reaction: SiH₃(g) + H* → SiH₄(g); crystal: Si; face: (001)-2×1; cover of the other sites: H)", "what_changes": "the site's atoms", "here": "at a surface Si atom"}], "method": {"slab": "The slab has 7 atomic layers, and was built at the bulk's r²SCAN+rVV10 lattice constants. Its lowest two layers are held, as is the underside's ending of H. The top's reconstruction and cover were chosen, and weren't tested against others. For this record DFT relaxed all but the 64 held atoms of the slab's 160 (Si₁₁₂H₄₈), in a periodic cell of 15.37 by 15.37 Å at 90° (2.36 nm²) that is 27.5 Å high.", "dft": "Plane-wave PAW DFT in our DFT code, with a cutoff of 510 eV (around which the plane waves fade out), the single k-point (0.25, 0.25), Gaussian smearing of 0.02 eV and a dipole correction. Each gas is one molecule in a box, at the same cutoff. Structures were converged on r²SCAN+rVV10's own forces, to 0.03 eV/Å unless a doubt says otherwise, by our optimiser, in which a learned potential only chooses the next point. Each energy is then a single point with a search for lower electronic states, magnetic ones included. The values in HSE06-D3(BJ), rev-vdW-DF2, RPBE and ωB97M-V are such single points on r²SCAN+rVV10's structures, and not those methods' own minima or saddles. RPBE has no dispersion term, so can put a state that dispersion binds, as it does a large adsorbed molecule, far too high.", "search": "Paths were searched with the potential PET-MAD (PET-MAD-S 1.6, learned from r²SCAN without spin), with D3(BJ) added. From 1 choice of reacting atoms it relaxed 107 poses with the bonds half made, tried to climb from 13 of them to saddles, and drove the bonds from 10 other starts, and found 11 paths, repeats included. 3 of the lowest paths were then tried in DFT. The record gives one that runs downhill from the gas if there is one, and otherwise the lowest, preferring those without side reactions. Each saddle has a negative curvature in DFT, and was followed down on both sides. A lower path, or another reaction altogether, may exist. Any barrier between the gas and the path's start wasn't searched for in DFT.", "clusters": "A value “on a cluster” is the slab's in ωB97M-V, plus the named method's less ωB97M-V's on H13Si5, which is cut from each structure around the reacting atoms, with H on its 8 cut bonds. A gas is its own cluster. Those runs are our DFT code's, all-electron and scalar-relativistic, with the functionals in x2c-TZVPPall with added diffuse functions, and with no counterpoise correction. CCSD(T) is on restricted Hartree–Fock orbitals, with a frozen core and frozen natural orbitals, in x2c-TZVPPall, and MP2 adds the step to x2c-QZVPPall with diffuse functions, without extrapolating. Whatever the cluster leaves out, such as most of a molecule's binding by dispersion, stays the hybrid's. As a test of the cut, the change from r²SCAN+rVV10 to ωB97M-V in the reaction energy differs by 0.02 eV between cluster and slab, or 5% of that value.", "zero_point_terms": "They are harmonic, from the vibrations of 10 atoms at and around the reacting bonds, with all the others held. Each is for r²SCAN+rVV10's own states, and needn't suit a method whose value is between others."}, "known_errors": ["This sort of step missed our check against measurements. Against 3 measured activation energies for an H atom to take hydrogen from silicon or diamond, with zero-point terms added and the lowest of our mechanisms for each, r²SCAN+rVV10 was off by 0.15 eV on average (131% of their mean size), and too low in each. Most of that error is diamond's, as silicon has almost no barrier.", "In 94 random steps of this kind, a second search with two to four times the tries found a path more than 0.1 eV lower, or one with no barrier, in 6, where barriers averaged 1.0 eV. Six slower ones hadn't ended, and neither search can find a mechanism that wasn't among its routes.", "On our structures, mostly of non-metals, VASP's single points repeated 133 of r²SCAN+rVV10's barriers to 0.008 eV on average (1% of their mean size), and 159 reaction energies to 0.012 eV (1%). A finer k-mesh moved such values by under 0.01 eV on average (under 1%), and by 0.17 eV at most.", "Energies are electronic ones, extrapolated to no smearing, with no zero-point, thermal or entropy terms and no spin–orbit coupling. They hold for this slab and coverage, and the slab's size wasn't varied for this case."], "doubts": ["Some of these results are doubtful; see the notes after them."], "reacting_bonds": {"site_and_mechanism": "the radical bonds to the H atom", "bonds_to_form": ["Si161–H159"], "bonds_to_break": ["Si11–H159"]}, "outcome": "One saddle was found on the path. The path's largest rise is from the path's end to the products apart.", "values": [{"quantity": "barrier", "definition": "The energy of the saddle less that of the path's start.", "eV": {"r²SCAN+rVV10": 0.06, "CCSD(T) on a cluster": 0.24, "HSE06-D3(BJ)": 0.08, "rev-vdW-DF2": 0.02, "RPBE": -0.01, "ωB97M-V": 0.2}, "agreement": "The slab's 4 methods with dispersion span 0.18 eV.", "zero_point_term_to_add_eV": {"r²SCAN+rVV10": -0.05}}, {"quantity": "saddle's energy from the gas", "definition": "The energy of the saddle less that of the reactants apart. It's negative where the saddle lies below the gas's level.", "eV": {"r²SCAN+rVV10": -0.14, "CCSD(T) on a cluster": -0.02, "HSE06-D3(BJ)": -0.26, "rev-vdW-DF2": -0.2, "RPBE": 0.17, "ωB97M-V": -0.07}, "agreement": "The slab's 4 methods with dispersion agree on the sign, and span 0.19 eV, or 136% of r²SCAN+rVV10's value. RPBE, without dispersion, has the opposite sign to r²SCAN+rVV10.", "zero_point_term_to_add_eV": {"r²SCAN+rVV10": -0.01}}, {"quantity": "reverse barrier", "definition": "The energy of the saddle less that of the path's end.", "eV": {"r²SCAN+rVV10": 0.57, "CCSD(T) on a cluster": 0.72, "HSE06-D3(BJ)": 0.62, "rev-vdW-DF2": 0.56, "RPBE": 0.51, "ωB97M-V": 0.71}, "agreement": "The slab's 4 methods with dispersion span 0.15 eV, or 26% of r²SCAN+rVV10's value.", "zero_point_term_to_add_eV": {"r²SCAN+rVV10": -0.1}}, {"quantity": "largest rise", "definition": "Each method's own largest rise from one state to a later one, between the reactants and the products, among the states that it calculated. In r²SCAN+rVV10 it's from the path's end to the products apart.", "eV": {"r²SCAN+rVV10": 0.22, "CCSD(T) on a cluster": 0.28, "HSE06-D3(BJ)": 0.34, "rev-vdW-DF2": 0.23, "RPBE": 0.17, "ωB97M-V": 0.3}, "agreement": "The slab's 4 methods with dispersion span 0.12 eV, or 55% of r²SCAN+rVV10's value.", "zero_point_term_to_add_eV": {"r²SCAN+rVV10": -0.04}}, {"quantity": "adsorption energy", "definition": "The energy of the path's start less that of the reactants apart. It's negative where the gas binds, before it reacts. Only places near the reacting sites were searched.", "eV": {"r²SCAN+rVV10": -0.2, "CCSD(T) on a cluster": -0.26, "HSE06-D3(BJ)": -0.34, "rev-vdW-DF2": -0.22, "RPBE": 0.17, "ωB97M-V": -0.27}, "agreement": "The slab's 4 methods with dispersion agree on the sign, and span 0.14 eV, or 70% of r²SCAN+rVV10's value. RPBE, without dispersion, has the opposite sign to r²SCAN+rVV10.", "zero_point_term_to_add_eV": {"r²SCAN+rVV10": 0.04}}, {"quantity": "reaction energy", "definition": "The energy of the products apart less that of the reactants apart. It's negative where the step releases energy. The surface after was relaxed from this path's end, and may not be in its lowest form.", "eV": {"r²SCAN+rVV10": -0.49, "CCSD(T) on a cluster": -0.47, "HSE06-D3(BJ)": -0.54, "rev-vdW-DF2": -0.53, "RPBE": -0.53, "ωB97M-V": -0.48}, "agreement": "The slab's 4 methods with dispersion agree on the sign, and span 0.06 eV, or 12% of r²SCAN+rVV10's value. RPBE, without dispersion, has the same sign as r²SCAN+rVV10.", "zero_point_term_to_add_eV": {"r²SCAN+rVV10": 0.06}}, {"quantity": "reaction energy before anything leaves", "definition": "The energy of the path's end less that of the reactants apart.", "eV": {"r²SCAN+rVV10": -0.71, "CCSD(T) on a cluster": -0.74, "HSE06-D3(BJ)": -0.88, "rev-vdW-DF2": -0.76, "RPBE": -0.34, "ωB97M-V": -0.77}, "agreement": "The slab's 4 methods with dispersion agree on the sign, and span 0.17 eV, or 24% of r²SCAN+rVV10's value. RPBE, without dispersion, has the same sign as r²SCAN+rVV10.", "zero_point_term_to_add_eV": {"r²SCAN+rVV10": 0.1}}, {"quantity": "desorption energy of what leaves", "definition": "The energy of the products apart less that of the path's end. It includes the surface's relaxation afterwards, and no barrier to it was searched for.", "eV": {"r²SCAN+rVV10": 0.22, "CCSD(T) on a cluster": 0.28, "HSE06-D3(BJ)": 0.34, "rev-vdW-DF2": 0.23, "RPBE": -0.18, "ωB97M-V": 0.3}, "agreement": "The slab's 4 methods with dispersion agree on the sign, and span 0.12 eV, or 55% of r²SCAN+rVV10's value. RPBE, without dispersion, has the opposite sign to r²SCAN+rVV10.", "zero_point_term_to_add_eV": {"r²SCAN+rVV10": -0.04}}], "rate_constants": {"about": "log₁₀ of rates in s⁻¹ over one saddle at one site, by harmonic transition-state theory. Each takes its method's energies, and r²SCAN+rVV10's quantum vibrations of the atoms that the zero-point terms cover, with those under 50 cm⁻¹ raised to that. The spread is that of the methods with dispersion. It isn't the whole error, since tunnelling, other paths, anharmonic motion and the other atoms' entropy are left out. None is given where a barrier is too low for the theory, or from a molecule that the method binds by under 3kT. They haven't been checked against measurements, and aren't rates of growth or etching.", "tables": [{"of": "From the gas over the saddle. It's for a free site and an ideal gas at 1 Torr, and holds while adsorbed molecules mostly desorb again. None is given where they would mostly fill the site.", "rates": [{"celsius": 400, "log10_per_second": {"r²SCAN+rVV10": 4.3, "CCSD(T) on a cluster": 3.4, "HSE06-D3(BJ)": null, "rev-vdW-DF2": 4.7, "RPBE": 2.0, "ωB97M-V": 3.7}}, {"celsius": 600, "log10_per_second": {"r²SCAN+rVV10": 4.2, "CCSD(T) on a cluster": 3.5, "HSE06-D3(BJ)": null, "rev-vdW-DF2": 4.5, "RPBE": 2.4, "ωB97M-V": 3.8}}, {"celsius": 800, "log10_per_second": {"r²SCAN+rVV10": 4.2, "CCSD(T) on a cluster": 3.6, "HSE06-D3(BJ)": 4.7, "rev-vdW-DF2": 4.5, "RPBE": 2.7, "ωB97M-V": 3.8}, "spread_in_decades": 1.1}, {"celsius": 1000, "log10_per_second": {"r²SCAN+rVV10": 4.2, "CCSD(T) on a cluster": 3.7, "HSE06-D3(BJ)": 4.7, "rev-vdW-DF2": 4.4, "RPBE": 3.0, "ωB97M-V": 3.9}, "spread_in_decades": 1.0}]}, {"of": "From the path's start over the saddle. The molecule can desorb instead, so this doesn't rank gases by how readily they react. Another stretch of the step rises by more than this barrier, so the whole step can be slower.", "rates": [{"celsius": 400, "log10_per_second": {"r²SCAN+rVV10": null, "CCSD(T) on a cluster": 10.9, "HSE06-D3(BJ)": null, "rev-vdW-DF2": null, "RPBE": null, "ωB97M-V": 11.2}}, {"celsius": 600, "log10_per_second": {"r²SCAN+rVV10": null, "CCSD(T) on a cluster": null, "HSE06-D3(BJ)": null, "rev-vdW-DF2": null, "RPBE": null, "ωB97M-V": 11.5}}]}, {"of": "Backwards from the path's end over the saddle. The molecule can desorb instead, so this doesn't rank gases by how readily they react.", "rates": [{"celsius": 400, "log10_per_second": {"r²SCAN+rVV10": 9.0, "CCSD(T) on a cluster": 7.9, "HSE06-D3(BJ)": 8.6, "rev-vdW-DF2": 9.1, "RPBE": null, "ωB97M-V": 8.0}, "spread_in_decades": 1.2}, {"celsius": 600, "log10_per_second": {"r²SCAN+rVV10": null, "CCSD(T) on a cluster": 9.0, "HSE06-D3(BJ)": 9.6, "rev-vdW-DF2": null, "RPBE": null, "ωB97M-V": 9.1}}, {"celsius": 800, "log10_per_second": {"r²SCAN+rVV10": null, "CCSD(T) on a cluster": null, "HSE06-D3(BJ)": 10.2, "rev-vdW-DF2": null, "RPBE": null, "ωB97M-V": null}}]}]}, "notes": ["In the potential, 3 of the 11 paths that were found reached the product with no saddle."], "states": {"about": "All of these are r²SCAN+rVV10's, unless a key names another method. An atom's number is its place in the cell, and a bonded neighbour is any atom within about 1.3 times the sum of the covalent radii, which at a saddle can be a mere contact. Energies count from the surface before the step, with any arriving gas far away. An imaginary wavenumber is from DFT's curvature along a direction that the optimiser's model gave, so its size is a lower limit. Stiff vibrations are the harmonic ones above 1300 cm⁻¹, of the atoms around the reacting bonds alone. Bader's charges are left out where their basins were doubtful, and on a slab with covalent bonds between like atoms, where their signs can mislead. Löwdin's are on another scale, and are too positive by the electrons that their orbitals miss, as their mean shows. Atoms' moments are Hirshfeld's. A slab's gap and edges are those of the whole thin slab at its k-points, surface states and underside included, so they aren't the material's own. Those points omit Γ, so they can overstate even the slab's gap, and serve only to compare states. Where a molecule has no bound empty level, its LUMO is a state of its box. The dipole is the whole cell's, and is positive where its positive end is on top.", "in_order": [{"state": "the surface before the step", "is": "a minimum", "lengths_Å": {"Si11–H159": 1.49}, "stiff_vibrations_per_cm": [2154, 2161], "bonded_neighbours_Å": {"Si11": "H159 1.49, Si23 2.36, Si27 2.36, Si12 2.41", "H159": "Si11 1.49"}, "loewdin_charges_e": {"Si11": 0.15, "H159": -0.04, "mean of all atoms": 0.04}, "gap_eV": {"r²SCAN+rVV10": 1.98, "HSE06-D3(BJ)": 2.43}, "band_edges_from_the_vacuum_eV": {"r²SCAN+rVV10": {"highest_filled": -5.37, "lowest_empty": -3.4}, "HSE06-D3(BJ)": {"highest_filled": -5.62, "lowest_empty": -3.19}}, "dipole_e_Å": 0.21}, {"state": "the arriving gas", "is": "a molecule of SiH₃", "stiff_vibrations_per_cm": [2203, 2240, 2241], "bonded_neighbours_Å": {"Si161": "H164 1.48, H162 1.48, H163 1.48"}, "loewdin_charges_e": {"Si161": 0.39, "mean of all atoms": 0.05}, "moments_muB": {"molecule": 1.0, "Si161": 0.86}, "homo_lumo_gap_eV": {"r²SCAN+rVV10": 2.72, "HSE06-D3(BJ)": 3.07}}, {"state": "the path's start", "is": "a minimum", "energy_eV": -0.2, "lengths_Å": {"Si161–H159": 2.92, "Si11–H159": 1.49}, "stiff_vibrations_per_cm": [2151, 2159, 2184, 2218, 2232], "bonded_neighbours_Å": {"Si11": "H159 1.49, Si23 2.36, Si27 2.36, Si12 2.40", "H159": "Si11 1.49", "Si161": "H162 1.48, H164 1.48, H163 1.49"}, "loewdin_charges_e": {"Si11": 0.15, "H159": -0.06, "Si161": 0.37, "mean of all atoms": 0.04}, "moments_muB": {"cell": 1.0, "Si161": 0.79}, "gap_eV": {"r²SCAN+rVV10": 1.97, "HSE06-D3(BJ)": 2.43}, "dipole_e_Å": 0.21}, {"state": "the saddle", "is": "a saddle", "energy_eV": -0.14, "lengths_Å": {"Si161–H159": 2.06, "Si11–H159": 1.57}, "angles_deg": {"Si11–H159–Si161": 149}, "imaginary_wavenumber_per_cm": 228, "stiff_vibrations_per_cm": [1410, 2157, 2175, 2205, 2220], "bonded_neighbours_Å": {"Si11": "H159 1.57, Si27 2.35, Si23 2.35, Si12 2.40", "H159": "Si11 1.57", "Si161": "H162 1.48, H163 1.49, H164 1.49"}, "loewdin_charges_e": {"Si11": 0.14, "H159": -0.07, "Si161": 0.39, "mean of all atoms": 0.04}, "moments_muB": {"cell": 1.0, "Si161": 0.58, "Si11": 0.14}, "gap_eV": {"r²SCAN+rVV10": 1.42, "HSE06-D3(BJ)": 1.81}, "dipole_e_Å": 0.19}, {"state": "the path's end", "is": "a minimum", "energy_eV": -0.71, "lengths_Å": {"Si161–H159": 1.48, "Si11–H159": 3.4}, "stiff_vibrations_per_cm": [2163, 2215, 2219, 2228, 2232], "bonded_neighbours_Å": {"Si11": "Si23 2.34, Si27 2.34, Si12 2.39", "H159": "Si161 1.48", "Si161": "H164 1.48, H159 1.48, H162 1.48, H163 1.48"}, "loewdin_charges_e": {"Si11": 0.03, "H159": -0.08, "Si161": 0.52, "mean of all atoms": 0.04}, "moments_muB": {"cell": 1.0, "Si11": 0.55}, "gap_eV": {"r²SCAN+rVV10": 1.21, "HSE06-D3(BJ)": 1.53}, "dipole_e_Å": 0.21}, {"state": "the surface after the step", "is": "a minimum", "stiff_vibrations_per_cm": [2160], "bonded_neighbours_Å": {"Si11": "Si23 2.34, Si27 2.34, Si12 2.40"}, "loewdin_charges_e": {"Si11": 0.03, "mean of all atoms": 0.04}, "moments_muB": {"cell": 1.0, "Si11": 0.6}, "gap_eV": {"r²SCAN+rVV10": 1.24, "HSE06-D3(BJ)": 1.56}, "band_edges_from_the_vacuum_eV": {"r²SCAN+rVV10": {"highest_filled": -5.13, "lowest_empty": -3.9}, "HSE06-D3(BJ)": {"highest_filled": -5.31, "lowest_empty": -3.75}}, "dipole_e_Å": 0.2}, {"state": "the leaving gas", "is": "a molecule of SiH₄", "lengths_Å": {"Si161–H159": 1.48}, "stiff_vibrations_per_cm": [2237, 2242, 2243, 2243], "bonded_neighbours_Å": {"H159": "Si161 1.48", "Si161": "H163 1.48, H162 1.48, H164 1.48, H159 1.48"}, "loewdin_charges_e": {"H159": -0.08, "Si161": 0.56, "mean of all atoms": 0.05}, "homo_lumo_gap_eV": {"r²SCAN+rVV10": 8.81, "HSE06-D3(BJ)": 9.0}}]}, "structures": {"about": "Positions in Å of the reacting groups and the atoms that hold them, with the vacuum along +z. The slab is periodic in its plane, so two bonded atoms may be printed a cell apart. The minima and saddles are r²SCAN+rVV10's.", "the path's start": "Si11 8.42 7.68 14.98; Si12 10.83 7.69 14.98; Si23 7.80 5.76 13.77; Si27 7.80 9.61 13.78; H159 7.92 7.67 16.39; Si161 5.90 9.33 17.70; H162 5.87 7.89 18.08; H163 5.74 9.49 16.23; H164 4.87 10.10 18.43", "the saddle": "Si11 8.42 7.69 14.96; Si12 10.82 7.69 14.98; Si23 7.79 5.76 13.77; Si27 7.80 9.61 13.75; H159 7.86 7.87 16.42; Si161 6.48 8.74 17.68; H162 5.81 7.46 18.01; H163 5.78 9.40 16.55; H164 6.50 9.64 18.86", "the path's end": "Si11 8.44 7.69 14.92; Si12 10.84 7.69 14.98; Si23 7.79 5.76 13.77; Si27 7.79 9.62 13.76; H159 6.11 7.24 17.35; Si161 6.13 8.71 17.53; H162 5.10 9.09 18.54; H163 5.81 9.37 16.24; H164 7.47 9.14 17.99"}, "notes_on_the_results": {"doubts": ["One of the potential's lowest adsorbed complexes reacted as DFT relaxed it, by this step or another, so there may be a way with no barrier, or a deeper well before the saddle."]}, "run_times": ["relaxations with the learned potential PET-MAD and D3(BJ) (160 atoms): 26 s on 8 vCPUs (AMD EPYC).", "search for the step's paths with the learned potential PET-MAD and D3(BJ) (164 atoms): 1,976 s on 16 vCPUs (AMD EPYC).", "r²SCAN+rVV10 relaxation in our DFT code, with the learned potential PET-MAD choosing the steps, 3 runs (159 to 164 atoms): 46 to 511 s each on 16 vCPUs (AMD EPYC, Intel Xeon).", "r²SCAN+rVV10 single point in our DFT code, with a search for lower electronic states, 6 runs (159 to 164 atoms): 113 to 439 s each on 16 vCPUs (AMD EPYC, AMD EPYC 9755, Intel Xeon).", "r²SCAN+rVV10 relaxation of a molecule in our DFT code, with the learned potential PET-MAD choosing the steps, 2 runs (4 to 5 atoms): 28 to 36 s each on 8 vCPUs (AMD EPYC, AMD EPYC 9755).", "r²SCAN+rVV10 single point of a molecule in our DFT code, with a search for lower electronic states, 2 runs (4 to 5 atoms): 18 to 31 s each on 8 vCPUs (AMD EPYC, AMD EPYC 9755).", "r²SCAN+rVV10 search for saddles and their ends in our DFT code, with the learned potential PET-MAD choosing the steps (164 atoms): 20,395 s on 16 vCPUs (Intel Xeon 6975P-C).", "rev-vdW-DF2 single point of a molecule in our DFT code, with a search for lower electronic states, 2 runs (4 to 5 atoms): 13 to 24 s each on 8 vCPUs (AMD EPYC, AMD EPYC 9755).", "RPBE single point of a molecule in our DFT code, with a search for lower electronic states, 2 runs (4 to 5 atoms): 8 to 14 s each on 8 vCPUs (AMD EPYC, AMD EPYC 9755).", "HSE06-D3(BJ) single point of a molecule in our DFT code, with a search for lower electronic states, 2 runs (4 to 5 atoms): 10 to 22 s each on 8 vCPUs (AMD EPYC, AMD EPYC 9755).", "ωB97M-V single point of a molecule in our DFT code, with a search for lower electronic states, 2 runs (4 to 5 atoms): 64 to 94 s each on 8 vCPUs (AMD EPYC, AMD EPYC 9755).", "rev-vdW-DF2 single point in our DFT code, with a search for lower electronic states (160 atoms): 60 s on 16 vCPUs (AMD EPYC).", "RPBE single point in our DFT code, with a search for lower electronic states (160 atoms): 47 s on 16 vCPUs (AMD EPYC).", "HSE06-D3(BJ) single point in our DFT code, with a search for lower electronic states (160 atoms): 34 s on one H200.", "ωB97M-V single point in our DFT code, with a search for lower electronic states (160 atoms): 67 s on one H200.", "rev-vdW-DF2 single points on 4 structures in our DFT code, with a search for lower electronic states (164 atoms): 673 s on 16 vCPUs (Intel Xeon).", "RPBE single points on 4 structures in our DFT code, with a search for lower electronic states (164 atoms): 945 s on 16 vCPUs (Intel Xeon Platinum 8259CL).", "HSE06-D3(BJ) single points on 4 structures in our DFT code, with a search for lower electronic states (164 atoms): 2,372 s on 16 vCPUs (AMD EPYC).", "a run of our DFT code that needed more memory (159 atoms): 1,067 s on 16 vCPUs (AMD EPYC).", "ωB97M-V single points on 4 structures in our DFT code, with a search for lower electronic states (164 atoms): 12,515 s on 32 vCPUs (AMD EPYC 9755).", "r²SCAN+rVV10 force constants by finite differences in our DFT code, 5 runs (159 to 164 atoms): 451 to 4,648 s each on 16 vCPUs (AMD EPYC, AMD EPYC 9755, Intel Xeon).", "r²SCAN+rVV10 force constants by finite differences in our DFT code, 2 runs (4 to 5 atoms): 109 to 160 s each on 8 vCPUs (AMD EPYC, AMD EPYC 9755).", "single points of a molecule or a capped cluster in HSE06-D3(BJ), ωB97M-V, r²SCAN+rVV10, in a triple-zeta basis, in our DFT code, 7 runs (4 to 18 atoms): 4 to 19 s each on 8 vCPUs (AMD EPYC, Intel Xeon).", "CCSD(T) of a molecule or a capped cluster in a triple-zeta basis, with MP2 in a quadruple-zeta one, in our DFT code, 7 runs (4 to 18 atoms): 4 to 721 s each on 8 vCPUs (AMD EPYC, Intel Xeon)."]}